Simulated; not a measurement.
{"formula": "Mg2InSbN4", "space_group": "Pmn2_1", "property": "large polarons", "method": {"name": "r²SCAN, by Fröhlich's model and Feynman's solution of it, from the band masses, the Born charges and the vibrations at Γ", "program": "dft", "known_error": "In our tests on six simple semiconductors and halides, the electrons' coupling lay within 20% of the value that follows from measurements in five (listed by Devreese, arXiv:cond-mat/0004497) and was half of it in CuCl (whose measured phonon we took from memory), and holes, edges of d or f bands and compounds of Pb, Bi or Po weren't tested."}, "notes": ["Spin–orbit coupling is left out. Where the edge is made of the p, d or f levels of In or Sb, it can change a mass severalfold, and the other values change with the mass.", "Masses are in electron masses, at the polar phonons' energy from each band edge, and α is the Fröhlich coupling. The model leaves out short-range forces, which can trap a carrier whatever its α.", "The remaining notes are on the crystal's structure and ground state.", "The gap in r²SCAN is typically 20 to 30% too narrow, by our tests."], "structure": {"cell": {"a": 6.831, "b": 5.943, "c": 5.486}, "sites": [["Mg", "4b", 0.2492, 0.167, 0], ["In", "2a", 0, 0.335, 0.4988], ["Sb", "2a", 0, 0.6702, 0.9952], ["N", "2a", 0, 0.349, 0.1021], ["N", "2a", 0, 0.6778, 0.6319], ["N", "4b", 0.2355, 0.8337, 0.1176]], "relaxed_in": "r²SCAN", "starting_structure": "a calculated one from the Alexandria database"}, "values": {"electron_frohlich_coupling": 0.433, "electron_polaron_binding_meV": 34, "electron_polaron_mass_m_e": 0.19, "hole_frohlich_coupling": 1.41, "hole_polaron_binding_meV": 113, "hole_polaron_mass_m_e": 2.3, "mean_longitudinal_polar_phonon_meV": 78}, "ground_state": {"method": "r²SCAN", "program": "dft", "energy_above_hull_meV_per_atom": 7, "magnetic_order": "none"}, "notes_on_the_results": {"notes": ["ε∞ is 5.47 and ε₀ is 9.51, and 1/ε∞ − 1/ε₀, as a mean over directions, is 0.0775. The longitudinal polar modes that screen most lie between 70 and 91 meV.", "Electrons, at Γ: the conductivity mass is 0.18, and α uses ⟨√m⟩² = 0.18. Summed over the polar modes, α is 0.43, and with a mean phonon of 78 meV the length √(ħ/2mω) is 16.6 Å. The polaron is bound by 34.1 meV, and its mass is 0.19.", "Holes, at Γ: the conductivity mass is 1.7, and α uses ⟨√m⟩² = 1.9. Summed over the polar modes, α is 1.41, and with a mean phonon of 78 meV the length √(ħ/2mω) is 5.1 Å. That is only a few atomic spacings, so the model's values are rough. The polaron is bound by 113 meV, and its mass is 2.3. With the band's anisotropy, the coupling is taken to add to the polaron's mass as α = 1.58 would in a round band."]}, "run_times": {"this_property": ["r²SCAN DFPT Γ-point phonons, permittivity and Born charges with their ground state (16 atoms, 72 k-points, 1,440-point k-mesh for the field's response in a reduced basis): 13 min on 16 vCPUs (Intel Xeon).", "r²SCAN single point with band energies (16 atoms, 48 k-points, bands at 56 k-points): 21 s on 4 vCPUs (AMD EPYC).", "Together these used 3.5 vCPU-hours."]}}